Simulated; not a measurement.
{"formula": "Ca8Pt2In", "space_group": "C2/m", "property": "Bader charges", "method": {"name": "r²SCAN, with Bader's analysis of the density", "program": "our DFT code", "known_error": "In our tests on over 100 crystals, our DFT code's and VASP's mean charges of an element differed by 0.01 e in the median, and by about 0.3 e at most, in perchlorates, where our DFT code's match a calculation with all the electrons."}, "notes": ["Sites are numbered by element in the order of the structure's list, and are given only where an element's atoms differ by 0.05 e or more.", "A Bader charge is not an oxidation state: in a salt it's usually smaller, and in an alloy it also counts how the atoms share the space.", "Our own script averages the atoms' charges, and gives any maximum of the density on a bond between two like atoms of a non-metal or metalloid to those atoms.", "Electrons between the atoms, as in an electride, count as an atom's unless the density has a maximum there.", "The values leave out spin–orbit coupling."], "structure": {"cell": {"a": 9.149, "b": 13.43, "c": 5.679, "beta": 103.34}, "sites": [["Ca", "4g", 0, 0.2461, 0], ["Ca", "4i", 0.3779, 0, 0.2014], ["Ca", "8j", 0.1932, 0.1335, 0.5784], ["Pt", "4h", 0, 0.3164, 0.5], ["In", "2a", 0, 0, 0]], "relaxed_in": "r²SCAN", "starting_structure": "a calculated one from the Alexandria database"}, "values": {"mean_charges_e": {"Ca": 1.18, "Pt": -3.29, "In": -2.87}, "charges_of_unlike_sites_e": {"Ca1": 1.22, "Ca2": 1.17, "Ca3": 1.17}, "mean_basin_volumes_Å3": {"Ca": 18.8, "Pt": 59.1, "In": 70.8}}, "ground_state": {"method": "r²SCAN", "program": "our DFT code", "energy_above_hull_meV_per_atom": 57, "magnetic_order": "none"}, "run_times": {"this_property": ["Our DFT code, r²SCAN single point with Bader charges (11 atoms, 288 k-points): 21 s on 16 vCPUs (AMD EPYC)."]}}